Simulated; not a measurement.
{"formula": "Ca3Rh(CN)3", "space_group": "P6_3/m", "property": "electric field gradients and quadrupole couplings", "method": {"name": "r²SCAN", "program": "dft", "known_error": "In our tests on 74 crystals, 83 quadrupole couplings of various elements lay typically 10% from the measured ones, and within 25% four times in five, though small ones can be far off."}, "notes": ["The gradients are for atoms at rest. Vzz is the tensor's principal value of largest size. A coupling is the size of eQVzz/h, for the isotope's tabulated quadrupole moment Q (Stone, IAEA, INDC(NDS)-0833, 2021)."], "values": {"sites": {"Ca": {"Vzz_1e21_V_per_m2": 2.34, "asymmetry": 0.52, "isotope": "43Ca", "quadrupole_coupling_size_MHz": 2.3, "highest_NQR_line_MHz": 0.48}, "Rh": {"Vzz_1e21_V_per_m2": 6.18, "asymmetry": 0.0}, "C": {"Vzz_1e21_V_per_m2": -5.1, "asymmetry": 0.25}, "N": {"Vzz_1e21_V_per_m2": -3.74, "asymmetry": 0.72, "Vzz_axis": "at right angles to c (towards a neighbouring C)", "isotope": "14N", "quadrupole_coupling_size_MHz": 1.85, "highest_NQR_line_MHz": 1.72}}}, "structure": {"cell": {"a": 8.543, "c": 5.084}, "sites": [["Ca", "6h", 0.357, 0.0585, 0.25], ["Rh", "2c", "1/3", "2/3", 0.25], ["C", "6h", 0.1313, 0.7, 0.25], ["N", "6h", 0.0157, 0.7452, 0.25]], "relaxed_in": "r²SCAN", "starting_structure": "a guess, made by putting other elements into a known structure and scaling its cell"}, "ground_state": {"method": "r²SCAN", "program": "dft", "energy_above_hull_meV_per_atom": 40, "magnetic_order": "none"}, "notes_on_the_results": {"notes": ["By Löwdin's projections, N's p orbital along the axis of Vzz holds 1.40 electrons, and the two across it 1.31 each on average. These counts move charge from anions to cations, so they compare only between sites with like neighbours, and to about 0.03 electron. In our tests an imbalance of under 0.2 electron followed the gradient poorly.", "The remaining notes are on the crystal's structure and ground state.", "At its size, the gap in r²SCAN is typically 20 to 40% too narrow, by our tests, and can be under half the real one."]}, "run_times": {"this_property": ["r²SCAN single point with electric field gradients (20 atoms, 200 k-points): 11 s on 4 vCPUs (AMD EPYC).", "r²SCAN single point (20 atoms, 200 k-points): 19 s on 4 vCPUs (AMD EPYC).", "Together these used 2.0 vCPU-minutes."]}}